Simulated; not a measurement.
{"formula": "K3CmF8", "space_group": "I4/mmm", "property": "effective masses", "method": {"name": "r²SCAN without spin–orbit coupling or phonons, as the bare bands' conductivity masses, averaged over each edge's carriers at 300 K", "program": "The DFT code and BoltzTraP2 26.3.1"}, "notes": ["A carrier's mass is the harmonic mean over directions.", "The distance to the next band is the least at one k-point, among the states within 0.1 eV of the edge.", "The masses are averaged over magnetic domains.", "A density-of-states mass is that of one band with both spins which would hold as many carriers.", "The moments are held in their order, which a real crystal may have lost at 300 K. Another order, even of nearly the same energy, can halve or double a heavy mass.", "In reality an actinide's 5f bands are much changed by spin–orbit coupling and by correlation, which are left out, so the figures for any edge that is made of them are only a rough guide.", "Coordinates of k are in the reciprocal axes of the conventional cell.", "The remaining notes are on the crystal's structure and ground state.", "Nearly all the compounds of Cm from which the hull is built are copies of like elements' compounds, so a missing competing phase is likelier than usual.", "A partly filled 5f shell has several states in r²SCAN, and a calculation can end in one that is up to 0.1 eV per atom above the lowest, with another gap and another ranking of the magnetic orders.", "The ground state's moments on curium are the spins alone, without the orbital moments that spin–orbit coupling brings. The real moments on curium, and their order, may be quite different, or they may vanish.", "r²SCAN puts the filled 5f levels of curium too high and the empty ones too low, so the real gap may be much wider than r²SCAN's, as it was by 1.5 to 2 eV in our tests of three dioxides.", "r²SCAN can choose the wrong magnetic order, or give one to a crystal that really has none."], "caution": "Some of these results are doubtful; see the notes after them.", "values": {"electron_mass_mₑ": 18, "electron_masses_by_direction_mₑ": {"in the ab plane": 16, "along c": 23}, "electron_density_of_states_mass_mₑ": 8.3, "effective_density_of_conduction_states_at_300_K_per_cm3": 6e+20, "conduction_bottom_at": "near k = (0.4, 0.4, 0)", "distance_to_the_next_conduction_band_of_its_spin_eV": 0.74, "distance_to_the_conduction_bottom_of_the_other_spin_eV": 2.52, "hole_mass_mₑ": 11, "hole_masses_by_direction_mₑ": {"in the ab plane": 9.0, "along c": 16}, "hole_density_of_states_mass_mₑ": 8.3, "effective_density_of_valence_states_at_300_K_per_cm3": 6e+20, "valence_top_at": "zone-boundary point k = (0, 0, 1)", "distance_to_the_next_valence_band_of_its_spin_eV": 0.0, "distance_to_the_valence_top_of_the_other_spin_eV": 0.34}, "structure": {"cell": {"a": 5.884, "c": 11.757}, "sites": [["K", "2a", 0, 0, 0], ["K", "4d", 0, 0.5, 0.25], ["Cm", "2b", 0, 0, 0.5], ["F", "16m", 0.2146, 0.2146, 0.391]], "relaxed_in": "r²SCAN", "starting_structure": "a guess, made by putting other elements into another crystal's structure, with its cell estimated from like compounds, by learned potentials and a fit to DFT's volumes"}, "ground_state": {"method": "r²SCAN", "program": "dft", "energy_above_hull_meV_per_atom": 8, "magnetic_order": "ferromagnetic", "kind_of_order_is_decided_in_this_method": false}, "notes_on_the_results": {"notes": ["HSE06 puts the valence top at Γ, so the holes' masses may differ from these.", "The gap of these bands, 0.16 eV, is well under HSE06's, 1.13, so their edges may be other states than the real ones, or have other shapes.", "The remaining notes are on the crystal's structure and ground state.", "The magnetic order is undecided, since the lowest states are too close to rank with confidence.", "A distortion to a lower symmetry strains the crystal by up to 0.5% and shifts atoms by up to 0.03 Å, which is averaged out in the structure that is given."], "on_the_method": {"known_error": "We have no test on magnets or on bands as narrow as its electrons' and holes', whose masses depend strongly on the functional, and whose real carriers often hop as small polarons."}}, "run_times": {"this_property": ["r²SCAN single point with band energies, 5 runs (12 atoms, 200 k-points, spin-polarised): from 20 s (bands at 21 k-points) to 56 s (bands at 320 k-points) on 16 vCPUs (Intel Xeon), summing to 2.9 min.", "r²SCAN single point with band energies (12 atoms, 200 k-points, bands at 1 k-point, spin-polarised): 27 s on 4 vCPUs (AMD EPYC).", "BoltzTraP2, band interpolation and Boltzmann transport (12 atoms, 10 bands, 270 irreducible k-points): 6 s on 4 vCPUs (Intel Xeon).", "Together these used 49 vCPU-minutes."]}}